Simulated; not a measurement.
{"title": "First ligand exchange, on α-cristobalite SiO₂(101) with 4.9 single silanols per nm²: SiH₄ binds at O–H and loses H as H₂", "sort": "first ligand exchange", "process": "Steps of this sort occur in a precursor's half-cycle of atomic layer deposition. These molecules and this surface are one of many combinations that were calculated for comparison, and need not be a working process.", "equation": "O–H* + SiH₄ → O–SiH₃* + H₂", "notation": "A star marks what is bound to the surface.", "surface": "α-cristobalite SiO₂(101) with 4.9 single silanols per nm²", "molecules": ["SiH₄, silane", "H₂, hydrogen"], "series": [{"series": "on several surfaces: SiH₄ binds at X–H and loses H as H₂", "what_changes": "the surface", "here": "α-cristobalite SiO₂(101) with 4.9 single silanols per nm²"}, {"series": "on α-cristobalite SiO₂(101) with 4.9 single silanols per nm²: MH₄ binds at O–H and loses H as H₂", "what_changes": "the central atom M", "here": "Si"}, {"series": "on α-cristobalite SiO₂(101) with 4.9 single silanols per nm²: SiL₄ binds at O–H and loses L as HL", "what_changes": "the ligand L", "here": "H"}, {"series": "on α-cristobalite SiO₂(101) with 4.9 single silanols per nm²: a precursor of Si binds at O–H and loses H as H₂", "what_changes": "the rest of the precursor", "here": "SiH₄"}], "method": {"slab": "The slab was cut from the bulk crystal, with two sheets of tetrahedra. Its lowest layers are held at the bulk's places, and their cut bonds are capped with H. Its top was annealed with the learned potential PET-MAD-S 1.6, and r²SCAN+rVV10 then chose among several forms. The cell has r²SCAN+rVV10's own lattice constants. For this record DFT relaxed all but the 40 held atoms of the slab's 112 (Si₃₂H₁₆O₆₄), in a periodic cell of 12.86 by 12.86 Å at 99° (1.63 nm²) that is 27.5 Å high.", "dft": "Plane-wave PAW DFT in our DFT code, with a cutoff of 540 eV (around which the plane waves fade out), the Γ point alone, Gaussian smearing of 0.01 eV and a dipole correction. Each gas is one molecule in a box, at the same cutoff. Structures were converged on r²SCAN+rVV10's own forces, to 0.03 eV/Å unless a doubt says otherwise, by our optimiser, in which a learned potential only chooses the next point. Each energy is then a single point with a search for lower electronic states, magnetic ones included. The values in HSE06-D3(BJ), rev-vdW-DF2, RPBE and ωB97M-V are such single points on r²SCAN+rVV10's structures, and not those methods' own minima or saddles. RPBE has no dispersion term, so can put a state that dispersion binds, as it does a large adsorbed molecule, far too high.", "search": "Paths were searched with the potential PET-MAD (PET-MAD-S 1.6, learned from r²SCAN without spin), with D3(BJ) added. From 8 choices of reacting atoms it relaxed 224 poses with the bonds half made, tried to climb from 32 of them to saddles, and drove the bonds from 20 other starts, and found 52 paths, repeats included. The choices were of these sorts: at an OH bonded to one Si, with that group's own hydrogen; at an OH bonded to one Si, whose proton is passed on by an OH bonded to one Si. A second learned potential made 171 further searches for saddles and relaxed 200 poses of the adsorbed gas. The path that is given began as the second potential's proposal. 10 of the lowest paths were then tried in DFT. The record gives one that runs downhill from the gas if there is one, and otherwise the lowest, preferring those without side reactions. Each saddle has a negative curvature in DFT, and was followed down on both sides. A lower path, or another reaction altogether, may exist. Any barrier between the gas and the path's start wasn't searched for in DFT.", "clusters": "A value “on a cluster” is the slab's in ωB97M-V, plus the named method's less ωB97M-V's on H8OSi2, which is cut from each structure around the reacting atoms, with H on its 3 cut bonds. A gas is its own cluster. Those runs are our DFT code's, all-electron and scalar-relativistic, with the functionals in x2c-TZVPPall with added diffuse functions, and with no counterpoise correction. CCSD(T) is on restricted Hartree–Fock orbitals, with a frozen core and frozen natural orbitals, in x2c-TZVPPall, and MP2 adds the step to x2c-QZVPPall with diffuse functions, without extrapolating. Whatever the cluster leaves out, such as most of a molecule's binding by dispersion, stays the hybrid's. As a test of the cut, the change from r²SCAN+rVV10 to ωB97M-V in the barrier differs by 0.02 eV between cluster and slab, or 1% of that value.", "zero_point_terms": "They are harmonic, from the vibrations of 8 atoms at and around the reacting bonds, with all the others held. Each is for r²SCAN+rVV10's own states, and needn't suit a method whose value is between others.", "warnings": "The optimiser's points go through the program's interface for dynamics, which can warn of a trajectory's energy whenever the search jumps to an unrelated structure. A real change of electronic state at a given structure shows against its single point, and is then listed as a doubt."}, "known_errors": ["This sort of step missed our check against measurements. Against 4 measured apparent activation energies, of silanes with silica's OH and of water with Al–CH₃, with zero-point terms added, r²SCAN+rVV10 was off by 0.27 eV on average (31% of their mean size), and too low in 2. On the same structures the error was 0.26 eV (30%) in HSE06-D3(BJ), 0.28 eV (33%) in rev-vdW-DF2, 0.48 eV (56%) in RPBE. Of 5 differences over 0.3 eV between those cases, r²SCAN+rVV10 had the right sign in 3, and was off by 0.45 eV (55%) on average. One reference was measured in supercritical CO₂, and one is our slope through two measured rates. No barrier of a metal precursor, or on a nitride, was checked. As a rough test of energies, one molecule's ligand exchanges in r²SCAN+rVV10 released this share of a whole cycle's measured heat, which includes the film's condensation: 72% for Al₂O₃.", "In 97 random steps of this kind, searched with one potential, a second search with twice the tries found a path more than 0.1 eV lower, or one with no barrier, in 16, where barriers averaged 0.9 eV. Three slower ones hadn't ended, and neither search can find a mechanism that wasn't among its routes.", "On our structures, mostly of non-metals, VASP's single points repeated 133 of r²SCAN+rVV10's barriers to 0.008 eV on average (1% of their mean size), and 159 reaction energies to 0.012 eV (1%). A finer k-mesh moved such values by under 0.01 eV on average (under 1%), and by 0.17 eV at most.", "Energies are electronic ones, extrapolated to no smearing, with no zero-point, thermal or entropy terms and no spin–orbit coupling. They hold for this slab and coverage, and the slab's size wasn't varied for this case."], "reacting_bonds": {"site_and_mechanism": "at an OH bonded to one Si, with that group's own hydrogen", "bonds_to_form": ["H109–H114", "Si113–O105"], "bonds_to_break": ["O105–H109", "Si113–H114"]}, "outcome": "One saddle was found on the path.", "values": [{"quantity": "barrier", "definition": "The energy of the saddle less that of the adsorbed complex. The path itself starts 0.04 eV above the latter, and no barrier between those two was calculated.", "eV": {"r²SCAN+rVV10": 1.58, "CCSD(T) on a cluster": 1.83, "HSE06-D3(BJ)": 1.62, "rev-vdW-DF2": 1.59, "RPBE": 1.69, "ωB97M-V": 1.76}, "agreement": "The slab's 4 methods with dispersion span 0.18 eV, or 11% of r²SCAN+rVV10's value.", "zero_point_term_to_add_eV": {"r²SCAN+rVV10": -0.07}}, {"quantity": "saddle's energy from the gas", "definition": "The energy of the saddle less that of the reactants apart. It's negative where the saddle lies below the gas's level.", "eV": {"r²SCAN+rVV10": 1.36, "CCSD(T) on a cluster": 1.59, "HSE06-D3(BJ)": 1.35, "rev-vdW-DF2": 1.39, "RPBE": 1.81, "ωB97M-V": 1.52}, "agreement": "The slab's 4 methods with dispersion agree on the sign, and span 0.17 eV, or 12% of r²SCAN+rVV10's value. RPBE, without dispersion, has the same sign as r²SCAN+rVV10.", "zero_point_term_to_add_eV": {"r²SCAN+rVV10": -0.03}}, {"quantity": "reverse barrier", "definition": "The energy of the saddle less that of the path's end.", "eV": {"r²SCAN+rVV10": 2.3, "CCSD(T) on a cluster": 2.57, "HSE06-D3(BJ)": 2.28, "rev-vdW-DF2": 2.29, "RPBE": 2.39, "ωB97M-V": 2.46}, "agreement": "The slab's 4 methods with dispersion span 0.18 eV, or 8% of r²SCAN+rVV10's value.", "zero_point_term_to_add_eV": {"r²SCAN+rVV10": 0.04}}, {"quantity": "largest rise", "definition": "Each method's own largest rise from one state to a later one, between the reactants and the products, among the states that it calculated. In r²SCAN+rVV10 it's from the adsorbed complex to the saddle.", "eV": {"r²SCAN+rVV10": 1.58, "CCSD(T) on a cluster": 1.83, "HSE06-D3(BJ)": 1.62, "rev-vdW-DF2": 1.59, "RPBE": 1.81, "ωB97M-V": 1.76}, "agreement": "The slab's 4 methods with dispersion span 0.18 eV, or 11% of r²SCAN+rVV10's value.", "zero_point_term_to_add_eV": {"r²SCAN+rVV10": -0.07}}, {"quantity": "adsorption energy", "definition": "The energy of the adsorbed complex less that of the reactants apart. It's negative where the gas binds, before it reacts. Only places near the reacting sites were searched.", "eV": {"r²SCAN+rVV10": -0.22, "CCSD(T) on a cluster": -0.24, "HSE06-D3(BJ)": -0.27, "rev-vdW-DF2": -0.2, "RPBE": 0.12, "ωB97M-V": -0.24}, "agreement": "The slab's 4 methods with dispersion agree on the sign, and span 0.07 eV, or 32% of r²SCAN+rVV10's value. RPBE, without dispersion, has the opposite sign to r²SCAN+rVV10.", "zero_point_term_to_add_eV": {"r²SCAN+rVV10": 0.04}}, {"quantity": "reaction energy", "definition": "The energy of the products apart less that of the reactants apart. It's negative where the step releases energy. The surface after was relaxed from this path's end, and may not be in its lowest form.", "eV": {"r²SCAN+rVV10": -0.89, "CCSD(T) on a cluster": -0.92, "HSE06-D3(BJ)": -0.85, "rev-vdW-DF2": -0.83, "RPBE": -0.53, "ωB97M-V": -0.88}, "agreement": "The slab's 4 methods with dispersion agree on the sign, and span 0.06 eV, or 7% of r²SCAN+rVV10's value. RPBE, without dispersion, has the same sign as r²SCAN+rVV10.", "zero_point_term_to_add_eV": {"r²SCAN+rVV10": -0.13}}, {"quantity": "reaction energy before anything leaves", "definition": "The energy of the path's end less that of the reactants apart.", "eV": {"r²SCAN+rVV10": -0.94, "CCSD(T) on a cluster": -0.98, "HSE06-D3(BJ)": -0.93, "rev-vdW-DF2": -0.89, "RPBE": -0.59, "ωB97M-V": -0.94}, "agreement": "The slab's 4 methods with dispersion agree on the sign, and span 0.05 eV, or 5% of r²SCAN+rVV10's value. RPBE, without dispersion, has the same sign as r²SCAN+rVV10.", "zero_point_term_to_add_eV": {"r²SCAN+rVV10": -0.07}}, {"quantity": "desorption energy of what leaves", "definition": "The energy of the products apart less that of the path's end. It includes the surface's relaxation afterwards, and no barrier to it was searched for.", "eV": {"r²SCAN+rVV10": 0.05, "CCSD(T) on a cluster": 0.06, "HSE06-D3(BJ)": 0.08, "rev-vdW-DF2": 0.06, "RPBE": 0.05, "ωB97M-V": 0.06}, "agreement": "The slab's 4 methods with dispersion agree on the sign, and span 0.03 eV. RPBE, without dispersion, has the same sign as r²SCAN+rVV10.", "zero_point_term_to_add_eV": {"r²SCAN+rVV10": -0.06}}], "rate_constants": {"about": "log₁₀ of rates in s⁻¹ over one saddle at one site, by harmonic transition-state theory. Each takes its method's energies, and r²SCAN+rVV10's quantum vibrations of the atoms that the zero-point terms cover, with those under 50 cm⁻¹ raised to that. The spread is that of the methods with dispersion. It isn't the whole error, since tunnelling, other paths, anharmonic motion and the other atoms' entropy are left out. None is given where a barrier is too low for the theory, or from a molecule that the method binds by under 3kT. They haven't been checked against measurements, and aren't rates of growth or etching.", "tables": [{"of": "From the gas over the saddle. It's for a free site and an ideal gas at 1 Torr, and holds while adsorbed molecules mostly desorb again. None is given where they would mostly fill the site.", "rates": [{"celsius": 100, "log10_per_second": {"r²SCAN+rVV10": -15.6, "CCSD(T) on a cluster": -18.7, "HSE06-D3(BJ)": -15.5, "rev-vdW-DF2": -16.1, "RPBE": -21.6, "ωB97M-V": -17.7}, "spread_in_decades": 3.2}, {"celsius": 200, "log10_per_second": {"r²SCAN+rVV10": -11.8, "CCSD(T) on a cluster": -14.2, "HSE06-D3(BJ)": -11.7, "rev-vdW-DF2": -12.2, "RPBE": -16.5, "ωB97M-V": -13.5}, "spread_in_decades": 2.5}, {"celsius": 300, "log10_per_second": {"r²SCAN+rVV10": -9.4, "CCSD(T) on a cluster": -11.3, "HSE06-D3(BJ)": -9.3, "rev-vdW-DF2": -9.6, "RPBE": -13.2, "ωB97M-V": -10.7}, "spread_in_decades": 2.0}, {"celsius": 400, "log10_per_second": {"r²SCAN+rVV10": -7.6, "CCSD(T) on a cluster": -9.3, "HSE06-D3(BJ)": -7.5, "rev-vdW-DF2": -7.8, "RPBE": -10.9, "ωB97M-V": -8.7}, "spread_in_decades": 1.8}]}, {"of": "From the adsorbed complex over the saddle. The molecule can desorb instead, so this doesn't rank gases by how readily they react.", "rates": [{"celsius": 100, "log10_per_second": {"r²SCAN+rVV10": -9.1, "CCSD(T) on a cluster": -12.4, "HSE06-D3(BJ)": -9.6, "rev-vdW-DF2": -9.2, "RPBE": null, "ωB97M-V": -11.5}, "spread_in_decades": 3.3}, {"celsius": 200, "log10_per_second": {"r²SCAN+rVV10": -4.9, "CCSD(T) on a cluster": -7.5, "HSE06-D3(BJ)": -5.3, "rev-vdW-DF2": -4.9, "RPBE": null, "ωB97M-V": -6.8}, "spread_in_decades": 2.6}, {"celsius": 300, "log10_per_second": {"r²SCAN+rVV10": -2.1, "CCSD(T) on a cluster": -4.3, "HSE06-D3(BJ)": -2.5, "rev-vdW-DF2": -2.2, "RPBE": null, "ωB97M-V": -3.7}, "spread_in_decades": 2.2}, {"celsius": 400, "log10_per_second": {"r²SCAN+rVV10": -0.2, "CCSD(T) on a cluster": -2.1, "HSE06-D3(BJ)": -0.5, "rev-vdW-DF2": null, "RPBE": null, "ωB97M-V": -1.5}}]}]}, "notes": ["A separate search over sites and conformers found no product of this equation alone that lies more than 0.05 eV below this path's."], "states": {"about": "All of these are r²SCAN+rVV10's, unless a key names another method. An atom's number is its place in the cell, and a bonded neighbour is any atom within about 1.3 times the sum of the covalent radii, which at a saddle can be a mere contact. Energies count from the surface before the step, with any arriving gas far away. An imaginary wavenumber is from DFT's curvature along a direction that the optimiser's model gave, so its size is a lower limit. Stiff vibrations are the harmonic ones above 1300 cm⁻¹, of the atoms around the reacting bonds alone. A slab's gap and edges are those of the whole thin slab at its k-points, surface states and underside included, so they aren't the material's own. Where a molecule has no bound empty level, its LUMO is a state of its box. The dipole is the whole cell's, and is positive where its positive end is on top.", "in_order": [{"state": "the surface before the step", "is": "a minimum", "lengths_Å": {"O105–H109": 0.96}, "stiff_vibrations_per_cm": [3799], "bonded_neighbours_Å": {"O105": "H109 0.96, Si81 1.63", "H109": "O105 0.96"}, "bader_charges_e": {"O105": -1.45, "H109": 0.62}, "gap_eV": {"r²SCAN+rVV10": 6.72, "HSE06-D3(BJ)": 7.77}, "band_edges_from_the_vacuum_eV": {"r²SCAN+rVV10": {"highest_filled": -8.31, "lowest_empty": -1.59}, "HSE06-D3(BJ)": {"highest_filled": -9.17, "lowest_empty": -1.4}}, "dipole_e_Å": -0.08}, {"state": "the arriving gas", "is": "a molecule of SiH₄", "lengths_Å": {"Si113–H114": 1.48}, "stiff_vibrations_per_cm": [2237, 2242, 2242, 2244], "bonded_neighbours_Å": {"Si113": "H114 1.48, H116 1.48, H115 1.48, H117 1.48", "H114": "Si113 1.48"}, "bader_charges_e": {"Si113": 2.77, "H114": -0.69}, "homo_lumo_gap_eV": {"r²SCAN+rVV10": 8.81, "HSE06-D3(BJ)": 9.02}}, {"state": "the adsorbed complex", "is": "a minimum off the path, the lowest that was found with the gas whole, which may lie at another site", "energy_eV": -0.22, "lengths_Å": {"Si113–H114": 1.48, "Si113–O97": 3.33, "Si113–O88": 3.49}, "stiff_vibrations_per_cm": [2228, 2233, 2238, 2242, 3805], "bonded_neighbours_Å": {"O88": "Si84 1.62, Si64 1.62", "O97": "H101 0.97, Si73 1.63", "Si113": "H114 1.48, H115 1.48, H117 1.48, H116 1.48", "H114": "Si113 1.48"}, "bader_charges_e": {"O88": -1.68, "O97": -1.46, "Si113": 2.77, "H114": -0.69, "sum over the atoms from the gas": 0.01}, "gap_eV": {"r²SCAN+rVV10": 6.72, "HSE06-D3(BJ)": 7.7}, "dipole_e_Å": -0.1}, {"state": "the path's start", "is": "a minimum", "energy_eV": -0.18, "lengths_Å": {"H109–H114": 3.23, "Si113–O105": 3.12, "O105–H109": 0.96, "Si113–H114": 1.48}}, {"state": "the saddle", "is": "a saddle", "energy_eV": 1.36, "lengths_Å": {"H109–H114": 1.21, "Si113–O105": 1.84, "O105–H109": 1.1, "Si113–H114": 1.77}, "angles_deg": {"O105–H109–H114": 130, "Si113–H114–H109": 80, "H109–O105–Si113": 79, "H114–Si113–O105": 71}, "imaginary_wavenumber_per_cm": 1073, "stiff_vibrations_per_cm": [1550, 2086, 2113, 2163, 2248], "bonded_neighbours_Å": {"O105": "H109 1.10, Si81 1.67, Si113 1.84", "H109": "O105 1.10", "Si113": "H115 1.48, H116 1.49, H117 1.50, H114 1.77, O105 1.84", "H114": "Si113 1.77"}, "bader_charges_e": {"O105": -1.55, "H109": 0.55, "Si113": 2.88, "H114": -0.6}, "gap_eV": {"r²SCAN+rVV10": 5.36, "HSE06-D3(BJ)": 6.09}, "dipole_e_Å": -0.15}, {"state": "the path's end", "is": "a minimum", "energy_eV": -0.94, "lengths_Å": {"H109–H114": 0.75, "Si113–O105": 1.63, "O105–H109": 3.52, "Si113–H114": 3.73}, "stiff_vibrations_per_cm": [2208, 2232, 2247, 4360], "bonded_neighbours_Å": {"O105": "Si81 1.60, Si113 1.63", "H109": "H114 0.75", "Si113": "H115 1.48, H117 1.48, H116 1.49, O105 1.63", "H114": "H109 0.75"}, "bader_charges_e": {"O105": -1.69, "H109": 0.03, "Si113": 2.96, "H114": -0.03}, "gap_eV": {"r²SCAN+rVV10": 6.65, "HSE06-D3(BJ)": 7.59}, "dipole_e_Å": 0.1}, {"state": "the surface after the step", "is": "a minimum", "lengths_Å": {"Si113–O105": 1.62}, "stiff_vibrations_per_cm": [2199, 2224, 2249], "bonded_neighbours_Å": {"O105": "Si81 1.60, Si113 1.62", "Si113": "H115 1.48, H117 1.48, H116 1.49, O105 1.62"}, "bader_charges_e": {"O105": -1.7, "Si113": 2.97}, "gap_eV": {"r²SCAN+rVV10": 6.6, "HSE06-D3(BJ)": 7.52}, "band_edges_from_the_vacuum_eV": {"r²SCAN+rVV10": {"highest_filled": -8.03, "lowest_empty": -1.43}, "HSE06-D3(BJ)": {"highest_filled": -8.77, "lowest_empty": -1.25}}, "dipole_e_Å": 0.07}, {"state": "the leaving gas", "is": "a molecule of H₂", "lengths_Å": {"H109–H114": 0.74}, "stiff_vibrations_per_cm": [4432], "bonded_neighbours_Å": {"H109": "H114 0.74", "H114": "H109 0.74"}, "bader_charges_e": {"H109": 0.0, "H114": 0.0}, "homo_lumo_gap_eV": {"r²SCAN+rVV10": 10.91, "HSE06-D3(BJ)": 11.48}}]}, "structures": {"about": "Positions in Å of the reacting groups and the atoms that hold them, with the vacuum along +z. The slab is periodic in its plane, so two bonded atoms may be printed a cell apart. The minima and saddles are r²SCAN+rVV10's.", "the path's start": "Si81 5.02 12.27 12.74; O105 4.71 11.51 14.15; H109 5.03 10.60 14.24; Si113 3.51 12.94 16.65; H114 3.04 11.54 16.60; H115 4.98 13.01 16.83; H116 2.83 13.65 17.75; H117 3.15 13.61 15.37", "the saddle": "Si81 5.09 12.31 12.73; O105 4.89 11.65 14.25; H109 4.18 10.86 14.53; Si113 4.04 12.42 15.71; H114 3.38 10.80 15.43; H115 4.53 11.99 17.03; H116 2.63 12.89 15.70; H117 4.77 13.70 15.43", "the path's end": "Si81 5.07 12.31 12.77; O105 4.91 11.60 14.20; H109 2.82 8.93 15.16; Si113 4.83 11.71 15.83; H114 2.29 8.98 15.68; H115 5.36 10.46 16.42; H116 3.41 11.88 16.23; H117 5.61 12.88 16.31"}, "run_times": ["search for the step's paths with the learned potential PET-MAD and D3(BJ) (117 atoms): 1,864 s on 16 vCPUs (AMD EPYC).", "first guesses at the step's saddles with the learned potential PET-MAD and D3(BJ) (117 atoms): 213 s on 16 vCPUs (Intel Xeon).", "searches for saddles and their ends with a learned potential, and not DFT, 3 runs (117 atoms): 23 to 109 s each on one shared H100.", "turning groups about their bonds, with no energies: 2 s on 4 vCPUs (AMD EPYC).", "relaxations with a learned potential, and not DFT, 2 runs (115 to 117 atoms): 26 to 39 s each on one shared H100.", "checks of the proposed structures with the learned potential PET-MAD and D3(BJ), 2 runs (117 atoms): 31 to 169 s each on 8 vCPUs (AMD EPYC).", "r²SCAN+rVV10 relaxation in our DFT code, with the learned potential PET-MAD choosing the steps, 10 runs (112 to 117 atoms): 37 to 92 s each on 16 vCPUs (AMD EPYC, Intel Xeon).", "r²SCAN+rVV10 single point in our DFT code, with a search for lower electronic states, 13 runs (112 to 117 atoms): 43 to 82 s each on 16 vCPUs (AMD EPYC, Intel Xeon).", "r²SCAN+rVV10 relaxation of a molecule in our DFT code, with the learned potential PET-MAD choosing the steps, 2 runs (2 to 5 atoms): 17 to 18 s each on 8 vCPUs (AMD EPYC).", "r²SCAN+rVV10 single point of a molecule in our DFT code, with a search for lower electronic states, 2 runs (2 to 5 atoms): 25 to 32 s each on 8 vCPUs (AMD EPYC).", "r²SCAN+rVV10 search for saddles and their ends in our DFT code, with the learned potential PET-MAD choosing the steps (117 atoms): 1,514 s on 16 vCPUs (AMD EPYC).", "search for the lowest product with the learned potential PET-MAD and D3(BJ) (117 atoms): 354 s on 16 vCPUs (Intel Xeon).", "rev-vdW-DF2 single point of a molecule in our DFT code, with a search for lower electronic states, 2 runs (2 to 5 atoms): 14 to 18 s each on 8 vCPUs (AMD EPYC).", "RPBE single point of a molecule in our DFT code, with a search for lower electronic states, 2 runs (2 to 5 atoms): 8 to 10 s each on 8 vCPUs (AMD EPYC).", "HSE06-D3(BJ) single point of a molecule in our DFT code, with a search for lower electronic states, 2 runs (2 to 5 atoms): 15 s each on 8 vCPUs (AMD EPYC).", "ωB97M-V single point of a molecule in our DFT code, with a search for lower electronic states, 2 runs (2 to 5 atoms): 36 to 38 s each on 8 vCPUs (AMD EPYC).", "rev-vdW-DF2 single point in our DFT code, with a search for lower electronic states (112 atoms): 34 s on 16 vCPUs (AMD EPYC).", "RPBE single point in our DFT code, with a search for lower electronic states (112 atoms): 29 s on 16 vCPUs (AMD EPYC).", "HSE06-D3(BJ) single point in our DFT code, with a search for lower electronic states (112 atoms): 18 s on one H200.", "ωB97M-V single point in our DFT code, with a search for lower electronic states (112 atoms): 29 s on one H200.", "rev-vdW-DF2 single points on 4 structures in our DFT code, with a search for lower electronic states (117 atoms): 188 s on 16 vCPUs (AMD EPYC).", "RPBE single points on 4 structures in our DFT code, with a search for lower electronic states (117 atoms): 160 s on 16 vCPUs (Intel Xeon).", "HSE06-D3(BJ) single points on 4 structures in our DFT code, with a search for lower electronic states (117 atoms): 44 s on one H200.", "ωB97M-V single points on 4 structures in our DFT code, with a search for lower electronic states (117 atoms): 90 s on one H200.", "r²SCAN+rVV10 force constants by finite differences in our DFT code, 5 runs (112 to 117 atoms): 117 to 509 s each on 16 vCPUs (AMD EPYC).", "r²SCAN+rVV10 force constants by finite differences in our DFT code, 2 runs (2 to 5 atoms): 26 to 65 s each on 8 vCPUs (AMD EPYC).", "single points of a molecule or a capped cluster in HSE06-D3(BJ), ωB97M-V, r²SCAN+rVV10, in a triple-zeta basis, in our DFT code, 7 runs (2 to 11 atoms): 5 to 7 s each on 8 vCPUs (AMD EPYC).", "CCSD(T) of a molecule or a capped cluster in a triple-zeta basis, with MP2 in a quadruple-zeta one, in our DFT code, 7 runs (2 to 11 atoms): 6 to 23 s each on 8 vCPUs (AMD EPYC)."]}